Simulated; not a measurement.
{"formula": "TlAgCeBr6", "space_group": "P-31c", "property": "electric field gradients and quadrupole couplings", "method": {"name": "r²SCAN+rVV10", "program": "dft", "known_error": "In our tests on 74 crystals, 83 quadrupole couplings of various elements lay typically 10% from the measured ones, and within 25% four times in five, though small ones can be far off."}, "notes": ["The gradients are for atoms at rest. Vzz is the tensor's principal value of largest size. A coupling is the size of eQVzz/h, for the isotope's tabulated quadrupole moment Q (Stone, IAEA, INDC(NDS)-0833, 2021).", "Spin–orbit coupling is left out, which can move the gradients at and beside Tl and Ce. In our tests it moved some heavy elements' by next to nothing, and Bi's in Bi₂Se₃ by over half.", "We haven't compared a gradient at Tl with measurement, so the known error doesn't cover it.", "The remaining notes are on the crystal's structure and ground state.", "r²SCAN leaves the 4f electron of trivalent Ce at the Fermi level, which can make an insulator a metal. A partly filled 4f shell has several states in r²SCAN, and a calculation can end in one that is up to 0.1 eV per atom above the lowest.", "r²SCAN+rVV10 puts Cu's and Ag's filled d levels too high, so such a compound's gap is typically 1 to 2 eV too narrow, and can close."], "caution": "The crystal's structure or ground state is in some doubt; see the notes after the results.", "values": {"sites": {"Tl": {"Vzz_1e21_V_per_m2": -0.57, "asymmetry": 0.0}, "Ag": {"Vzz_1e21_V_per_m2": 0.43, "asymmetry": 0.0}, "Ce": {"Vzz_1e21_V_per_m2": null}, "Br": {"Vzz_1e21_V_per_m2": -10.1, "asymmetry": 0.49, "Vzz_axis": "at 84° to its shortest bond (to Ce)", "isotope": "79Br", "quadrupole_coupling_size_MHz": 75.5, "highest_NQR_line_MHz": 39.2}}}, "structure": {"cell": {"a": 7.189, "c": 13.942}, "sites": [["Tl", "2b", 0, 0, 0], ["Ag", "2c", "1/3", "2/3", 0.25], ["Ce", "2d", "2/3", "1/3", 0.25], ["Br", "12i", 0.0048, 0.3679, 0.6317]], "relaxed_in": "r²SCAN+rVV10", "starting_structure": "a calculated one from the Alexandria database"}, "ground_state": {"method": "r²SCAN+rVV10", "program": "dft", "energy_above_hull_meV_per_atom": 41, "magnetic_order": "none"}, "notes_on_the_results": {"notes": ["In 10²¹ V/m², Vzz comes out as −2.82 (asymmetry 0.00) at Ce. That isn't given as a value, since the f shell may be partly filled, and this calculation can't be relied on for which of its orbitals are filled.", "By Löwdin's projections, Br's p orbital along the axis of Vzz holds 1.85 electrons, and the two across it 1.74 each on average. These counts move charge from anions to cations, so they compare only between sites with like neighbours, and to about 0.03 electron. In our tests an imbalance of under 0.2 electron followed the gradient poorly.", "The remaining notes are on the crystal's structure and ground state.", "Its Ce comes out tetravalent, with no moment, which is doubtful in a compound without N, O, F or Cl: in our tests Ce was trivalent in all 30 such compounds that had a gap and a measured structure, though most of their formulas ask for that. So the real crystal, if it exists, may have moments on Ce, and then a narrower gap or none, whatever the method's usual error."]}, "run_times": {"this_property": ["r²SCAN+rVV10 single point with electric field gradients (18 atoms, 75 k-points): 59 s on 16 vCPUs (Intel Xeon).", "r²SCAN+rVV10 single point (18 atoms, 75 k-points): 77 s on 16 vCPUs (Intel Xeon).", "Together these used 36 vCPU-minutes."]}}